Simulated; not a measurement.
{"defect": "Ge in place of Si", "place": "1.4 Å into the 4H-SiC from interface 2, the C face, (000-1), of 4H-SiC under SiO₂", "stack": "SiO₂ on the polar faces of 4H-SiC", "series": ["an impurity on one Si site of 4H-SiC (at atom Si28) in a stack of SiO₂ on the polar faces of 4H-SiC, by its element"], "model": "The clean cell has 282 atoms and is 11.1 × 11.1 Å in the plane. It repeats 15 Å of 4H-SiC and 11 Å of amorphous SiO₂, with no vacuum. In the plane the 4H-SiC has r²SCAN's lattice constant (a = 3.078 Å). The film is one small, fully bonded network of about 2.2 g/cm³, which stands in for the glass. Interface 1 has 11 Si–O bonds to the film, with one C adatom on three Si. Interface 2 has eight C–Si and three C–O bonds to the film. The cell is one of 48 networks that were annealed by switching bonds under a model of springs, with eight H atoms on chosen sorts of site. The learned potential PET-MAD relaxed the lowest, and r²SCAN chose among eight for a low energy, a clean gap, a small field in the channel and a usual density. The cell was aged until 47 anneals and pushes with PET-MAD proposed nothing that r²SCAN put 0.01 eV lower. r²SCAN then relaxed its atoms and its period. A real interface has many local structures, and this is only one.", "method": "Plane-wave PAW DFT in our DFT code, with waves that fade out about a cutoff of 510 eV and end at 561, the one k-point (¼, ¼, ¼) and 0.01 eV of Gaussian smearing. The meta-GGA r²SCAN and the screened hybrid HSE06 each relaxed all the atoms, at a fixed lattice. The learned potential PET-MAD, which knows no charge, relaxed 54 starts near this site and proposed 15 forms. Rough neutral single points, and then the relaxed states' orbitals, suggested which charges could be stable with the Fermi level between about -1.6 and 4.7 eV on HSE06's scale below. No charge past ±4 was tried, nor past ±2 in a cell that differs from the clean one only by an O atom or an added H. r²SCAN relaxed the likeliest forms, and some that were built by rule, with the charge +2, +1, 0, −1 or −2. In each charge that it held, it also relaxed any new form among the lowest two that another learned potential found from those forms and 32 or more distortions. That search had two rounds, whose starts and forms are counted together, repeats included. The second had more and other distortions, and handed up to twice as many forms to r²SCAN. HSE06 relaxed the lowest of them and further starts, with the charge 0. Each charge's lowest state was then solved again, in every functional, with a free spin and a search for lower electronic states. A charge counts only if it stays at the defect. Its periodic images are removed by this study's own solution of Komsa and Pasquarello's model, with a Gaussian charge and a fitted dipole between layers of calculated permittivity, lined up at the far atoms. As a check, HSE06 relaxed each state again in a cell of twice the area, without that search. A layer's band edges are calculated apart, in the same functional on a k-mesh, and lined up by the potential at its inner atoms. They are the bulk material's, and lack a thin layer's confinement, though a monolayer's are those of the lone sheet. A crystal's have r²SCAN's shift from spin–orbit coupling, which nothing else has, and a glass's lie in the tails of its bands. No energy has vibrations or temperature.", "known_errors": "Against 10 measured levels of dangling bonds at Si and SiC under SiO₂, HSE06 was 0.58 eV off on average (28% of the gap). That failed our check, as it did no better between like cases than predicting no change. On Si its +1/0 levels were on average 0.31 eV too low (28%), and its 0/−1 levels 0.13 eV too high (12%). On SiC those of a C adatom over a second-layer C, which may not be the measured centre, were 2.01 eV too high (62%). On the hollow site, which was tried afterwards, its +1/0 level was 0.43 eV too low (13%), and its 0/−1 level 0.92 eV too high (28%). Against 46 measured levels of main-group defects in bulk crystals, placed in the middle of such stacks' channels, HSE06 gave a value for 43, and was 0.13 eV off on average (7% of the gap). That missed our marks, but beat predicting no change between like cases. Against 24 measured levels of transition metals placed likewise, HSE06 was 0.18 eV off on average (13% of the gap). That passed our check. Against 9 measured levels in insulators, which are less surely assigned, HSE06 gave a value for 7, and was 0.54 eV off on average (8% of the insulator's calculated gap), mostly too low. That missed our marks, but beat predicting no change between like cases. Against 36 measured valence offsets at insulators, HSE06 was 0.73 eV off on average (36% of their size), mostly too low. That missed our marks, but beat predicting no change between like cases. HSE06's isotropic hyperfine couplings were a median of 22% from 9 measured ones. That missed our marks, but beat predicting no change between like cases. This stack's HSE06 barrier for holes from 4H-SiC into amorphous SiO₂, at its (0001) face, is 0.64 eV (23%) under the median of 4 laboratories' measurements, which span 1.1 eV. This stack's HSE06 barrier for electrons from the valence edge of 4H-SiC into amorphous SiO₂, at its (0001) face, is 0.72 eV (12%) under one laboratory's measurement. A 4×4 k-mesh moved r²SCAN's formation energies of seven defects by up to 0.03 eV (about 1%) in a stack on Si that is 12 Å wide, and a Si vacancy's by 0.18 eV (about 5%) in one of 11 Å. The search for forms had one round unless the method says two, and it can miss a lower one, above all in a glass. After one round, a harder search put some charge over 0.1 eV lower in r²SCAN in 18 of 70 random defects, by 0.55 eV on average (19% of those formation energies) and up to 1.3. After two, a third round did so in 8 of 50 others, by 0.47 eV on average (23% of those formation energies) and up to 1.0. A state with fewer than two unpaired electrons had our DFT code's light search for lower electronic states, and its standard one lowered none of 180 such states. In 139 defects, VASP's r²SCAN levels on the same structures differed by 0.02 eV on average (0.8% of the first layer's HSE06 gap).", "notes": ["Other charges were tried only in r²SCAN, which gave none that HSE06 took up. This cell can't show a shallow level."], "conventions": "Edges, levels and orbitals count from each functional's own valence edge of 4H-SiC, where that layer comes nearest to the defect. A formation energy has the Fermi level there, and exchanges atoms with Ge and Si. A solid element has its r²SCAN structure, a dense k-mesh, and no spin unless it's Cr, Mn, Fe, Co or Ni. Atoms keep their numbers in the clean stack. The near atoms' places count from the defect's centre, with z across the layers. Each is at its periodic image nearest that, so a bond may cross the cell's edge. An IAO charge is an atom's charge in our DFT code's intrinsic atomic orbitals.", "the_site_in_the_clean_stack_in_HSE06": {"atoms": [{"atom": "Si28", "bonds_angstrom": ["C 1.874", "C 1.875", "C 1.882", "C 1.907"], "bond_angles_degrees": [106.0, 107.9, 110.0, 110.2, 110.8, 112.0], "iao_charge": 1.06}]}, "band_edges_eV": {"HSE06": {"4H-SiC": {"valence": 0.0, "conduction": 3.13}, "amorphous SiO₂": {"valence": -2.37, "conduction": 5.11}}, "HISS": {"4H-SiC": {"valence": 0.0, "conduction": 3.67}, "amorphous SiO₂": {"valence": -2.68, "conduction": 5.86}}, "TASK": {"4H-SiC": {"valence": 0.0, "conduction": 2.96}, "amorphous SiO₂": {"valence": -2.13, "conduction": 6.37}}, "r²SCAN": {"4H-SiC": {"valence": 0.0, "conduction": 2.6}, "amorphous SiO₂": {"valence": -1.93, "conduction": 4.43}}, "G₀W₀ from HSE06, in the bulk crystal, on HSE06's scale, with no like correction to the defect's levels": {"known_error": "G₀W₀'s edges aren't shown to be better than the hybrids'. It has no vertex terms or vibrations, its gap of Si is 1.41 eV, or 26% over the 1.12 measured at room temperature, and a start from r²SCAN made seven crystals' gaps 6 to 15% narrower.", "4H-SiC": {"valence": -0.68, "conduction": 3.01}}}, "lowest held charges as the Fermi level rises through the gap of 4H-SiC": {"HSE06": ["0"], "HISS": ["0"], "TASK": ["0"], "r²SCAN": ["0"]}, "charge_states": [{"charge": "0", "formation_energy_eV": {"HSE06": 1.34, "HISS": 1.36, "r²SCAN": 1.37}, "in_HSE06": {"net_spin_moment_mu_B": 0, "atoms": [{"atom": "Ge283", "bonds_angstrom": {"C10": 1.943, "C15": 1.946, "C43": 1.952, "C14": 1.968}, "bond_angles_degrees": [106.5, 107.6, 109.6, 110.3, 110.4, 112.4], "iao_charge": 0.9}], "new_bonds_angstrom": {"C10–Ge283": 1.94, "C14–Ge283": 1.97, "C15–Ge283": 1.95, "C43–Ge283": 1.95}, "largest_move_of_a_host_atom_angstrom": {"within 5 Å": 0.07, "beyond": 0.02}, "included_correction_for_periodic_images_eV": 0.0, "near_atoms_angstrom": {"Ge283": [0.0, 0.0, 0.0], "C10": [-1.77, -0.46, -0.66], "C15": [0.43, 1.78, -0.66], "C43": [0.01, 0.01, 1.95], "C14": [1.38, -1.29, -0.56], "O271": [1.52, -1.19, -1.99], "Si23": [-2.13, -2.19, -0.05], "Si30": [2.13, 2.2, 0.03], "O262": [-0.38, 0.32, -3.02], "Si204": [0.26, 1.76, -2.51], "Si57": [-1.27, 1.26, 2.5], "Si56": [-0.42, -1.72, 2.52], "Si26": [-3.0, 0.78, -0.01], "Si196": [-1.75, -0.42, -2.52], "Si18": [3.03, -0.73, 0.09], "Si59": [1.73, 0.49, 2.55], "Si25": [0.89, -3.01, 0.04]}}, "change of HSE06's formation energy in a cell of twice the area, eV": 0.0, "higher_forms_without_the_electronic_search": {"r²SCAN": [{"eV_higher": 2.23, "net_spin_moment_mu_B": 0, "new_bonds_angstrom": {"C10–Ge283": 1.9, "C14–Si214": 1.89, "C15–Ge283": 1.9, "C43–Ge283": 1.95, "O271–Ge283": 1.78}, "broken_bonds_angstrom": {"Si214–O271": 2.67}}]}}], "to_add_to_HSE06's_formation_energies_eV": {"with Si from 4H-SiC that is in equilibrium with the element C": -0.55}, "charges_tried_and_not_held": {"r²SCAN": {"+2": "a hole lay in the stack's own filled states, wholly or in part", "−1": "an electron lay in the stack's own empty states, wholly or in part", "−2": "an electron lay in the stack's own empty states, wholly or in part"}}, "agreement_of_the_functionals": {"formation_energies_of_one_sign": "1 of 1"}, "run_times": ["r²SCAN relaxation in our DFT code (282 atoms): 48 s on 16 vCPUs (AMD EPYC).", "search of the defect's forms with the learned potential PET-MAD, 2 runs (282 atoms): 315 to 604 s each on 16 vCPUs (AMD EPYC, Intel Xeon).", "r²SCAN single point with a search for lower states in our DFT code (282 atoms): 100 s on 16 vCPUs (AMD EPYC).", "r²SCAN rough single points on the proposed forms in our DFT code, 4 runs (282 atoms): 93 to 128 s each on 16 vCPUs (AMD EPYC 9755, Intel Xeon 6975P-C).", "r²SCAN relaxation in our DFT code, 12 runs (282 atoms): 10 to 24 s each on one H100.", "relaxations with a learned potential, and not DFT, 2 runs (282 atoms): 7 to 12 s each on one shared H100.", "r²SCAN single point with a search for lower states in our DFT code (282 atoms): 11 s on one H100.", "HSE06 relaxation in our DFT code (282 atoms): 221 s on 16 vCPUs (AMD EPYC).", "HSE06 single point with a search for lower states in our DFT code (282 atoms): 29 s on one H200.", "HSE06 relaxation in our DFT code, 2 runs (282 to 564 atoms): 16 to 28 s each on one H100.", "HSE06 single point with a search for lower states in our DFT code (282 atoms): 32 s on one H100.", "HISS single point with a search for lower states in our DFT code (282 atoms): 45 s on one H100.", "HISS single point with a search for lower states in our DFT code (282 atoms): 53 s on one H200.", "TASK single point with a search for lower states in our DFT code (282 atoms): 12 s on one H100.", "TASK single point with a search for lower states in our DFT code (282 atoms): 84 s on 16 vCPUs (AMD EPYC).", "HSE06 relaxation in our DFT code (564 atoms): 32 s on one H200."]}